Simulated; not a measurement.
{"formula": "C10H10Br2Cl4N2O2U", "space_group": "C2/m", "property": "Bader charges", "method": {"name": "r²SCAN+rVV10, with Bader's analysis of the density", "program": "our DFT code", "known_error": "In our tests on over 100 crystals, our DFT code's and VASP's mean charges of an element differed by 0.01 e in the median, and by about 0.3 e at most, in perchlorates, where our DFT code's match a calculation with all the electrons."}, "notes": ["Sites are numbered by element in the order of the structure's list, and are given only where an element's atoms differ by 0.05 e or more.", "A Bader charge is not an oxidation state: in a salt it's usually smaller, and in an alloy it also counts how the atoms share the space.", "Our own script averages the atoms' charges, and gives any maximum of the density on a bond between two like atoms of a non-metal or metalloid to those atoms.", "The values leave out spin–orbit coupling.", "The remaining notes are on the crystal's structure and ground state.", "In a crystal of molecules, the gap in r²SCAN+rVV10 was typically 35 to 45% narrower than by G₀W₀ in our tests.", "With spin–orbit coupling a gap in r²SCAN+rVV10 is usually too narrow, so it needn't be nearer the real one than the gap without."], "values": {"mean_charges_e": {"N": -1.36, "H": 0.23, "U": 2.87, "C": 0.2, "O": -0.93, "Br": 0.04, "Cl": -0.67}, "charges_of_unlike_sites_e": {"H1": 0.51, "H2": 0.17, "H3": 0.15, "C1": -0.08, "C2": 0.48, "C3": 0.07}, "mean_basin_volumes_Å3": {"N": 13.0, "H": 5.0, "U": 16.0, "C": 10.4, "O": 19.1, "Br": 36.6, "Cl": 31.8}}, "structure": {"cell": {"a": 15.488, "b": 8.568, "c": 6.925, "beta": 102.64}, "sites": [["N", "4i", 0.411, 0, 0.3076], ["H", "4i", 0.4402, 0, 0.1882], ["H", "8j", 0.0889, 0.2585, 0.6889], ["H", "8j", 0.1619, 0.2478, 0.3978], ["U", "2a", 0, 0, 0], ["C", "4i", 0.3306, 0, 0.617], ["C", "8j", 0.1074, 0.3622, 0.618], ["C", "8j", 0.1477, 0.3586, 0.4596], ["O", "4i", 0.0332, 0, 0.7695], ["Br", "4i", 0.2685, 0, 0.8207], ["Cl", "4g", 0, 0.3102, 0], ["Cl", "4i", 0.1697, 0, 0.1875]], "relaxed_in": "r²SCAN+rVV10", "starting_structure": "a measured one from the Crystallography Open Database"}, "ground_state": {"method": "r²SCAN+rVV10", "program": "our DFT code", "energy_above_hull_meV_per_atom": 200, "magnetic_order": "none"}, "notes_on_the_results": {"notes": ["The basins leave out 3% of the cell, where the density is under 0.001 electrons per bohr³."]}, "run_times": {"this_property": ["Our DFT code, r²SCAN+rVV10 single point with Bader charges (31 atoms, 96 k-points): 28 s on 16 vCPUs (AMD EPYC)."]}}